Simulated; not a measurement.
{"formula": "Sr3Ni2O6", "space_group": "R-3c", "property": "band gap and magnetic moments under pressure", "method": {"name": "r²SCAN+U (U = 2.4 eV on Ni), from cells of slightly less and more volume with the shape and atoms relaxed, at 0 K", "program": "dft", "known_error": "In our tests of r²SCAN on nine mostly stiff crystals without moments, the gap's dE/d ln V was on average 1.0 eV from the measured one and its dE/dP 7 meV per GPa, though a soft crystal's error per GPa can be many times that, and those tests say nothing of a magnet's slopes."}, "notes": ["The remaining notes are on the crystal's structure and ground state.", "In our tests on oxides of divalent Mn or Ni, the gap in r²SCAN with a U was mostly too narrow, by up to 1.8 eV.", "r²SCAN+U can choose the wrong magnetic order, or give one to a crystal that really has none."], "caution": "Some of these results are doubtful; see the notes after them.", "structure": {"cell": {"a": 9.486, "c": 10.777}, "sites": [["Sr", "18e", 0.3663, 0, 0.25], ["Ni", "6a", 0, 0, 0.25], ["Ni", "6b", 0, 0, 0], ["O", "36f", 0.0252, 0.1691, 0.3917]], "relaxed_in": "r²SCAN+U (U = 2.4 eV on Ni)", "starting_structure": "a guess, made by putting other elements into another crystal's structure, and relaxing or resizing it with learned potentials"}, "values": {"gap_slope_with_pressure_meV_per_GPa": 1.7, "gap_slope_with_log_volume_eV": -0.21, "least_direct_gap_slope_with_log_volume_eV": null, "log_moment_slope_with_log_volume": 0.1, "hydrostatic_bulk_modulus_GPa": 128}, "ground_state": {"method": "r²SCAN+U", "program": "dft", "energy_above_hull_meV_per_atom": 0, "band_gap_eV": 1.73, "magnetic_order": "ferromagnetic", "kind_of_order_is_decided_in_this_method": false}, "notes_on_the_results": {"notes": ["With 2% less and more volume (steps of 0.02 in ln V), and the shape and atoms relaxed, in the same magnetic order, the pressure changes by +2.68 and −2.45 GPa, which is a bulk modulus of 128 GPa. Each 1% of volume changes a by 0.35% and c by 0.30%.", "The r²SCAN+U gap changes by +2 meV when squeezed and by −6 meV when stretched, so dE/d ln V is −0.21 eV and dE/dP is 1.7 meV per GPa. The two sides differ, so that slope is rough.", "The least direct gap changes by +6 meV when squeezed and by −14 meV when stretched. Those make no single slope. The squeezed side alone gives a dE/d ln V of −0.28 eV and the stretched side −0.69, and neither counts as a result.", "The integral of the spin density's size, which is 0.20 μB per atom, changes by −0.18% when squeezed and by +0.21% when stretched, so d ln m/d ln V is 0.10. The net moment doesn't change.", "A slope of under 1 eV in the volume is within the method's error, so even its sign is unsure.", "The remaining notes are on the crystal's structure and ground state.", "The magnetic order is undecided, since the lowest states are too close to rank with confidence.", "The gap depends on the order: in r²SCAN+U and on the same k-points, another state, with opposed spins and no net moment, has a gap that is 0.06 eV wider."]}, "run_times": {"this_property": ["r²SCAN+U relaxation in a fixed cell, 5 runs (22 atoms, 128 k-points, spin-polarised): from 27 s (2 steps) to 2.0 min (3 steps) on 16 vCPUs, summing to 4.8 min.", "r²SCAN+U single point with band energies, 3 runs (22 atoms, 128 k-points, bands at 24 k-points, spin-polarised): 18 to 19 s each on 16 vCPUs (AMD EPYC), summing to 56 s.", "Together these used 92 vCPU-minutes."]}}